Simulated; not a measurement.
{"formula": "La2RuCuN", "space_group": "P4/mmm", "property": "Bader charges", "method": {"name": "r²SCAN, with Bader's analysis of the density", "program": "our DFT code", "known_error": "In our tests on over 100 crystals, our DFT code's and VASP's mean charges of an element differed by 0.01 e in the median, and by about 0.3 e at most, in perchlorates, where our DFT code's match a calculation with all the electrons."}, "notes": ["A Bader charge is not an oxidation state: in a salt it's usually smaller, and in an alloy it also counts how the atoms share the space.", "Our own script averages the atoms' charges, and gives any maximum of the density on a bond between two like atoms of a non-metal or metalloid to those atoms.", "Electrons between the atoms, as in an electride, count as an atom's unless the density has a maximum there."], "values": {"mean_charges_e": {"La": 1.45, "Ru": -0.41, "Cu": -1.02, "N": -1.48}, "mean_basin_volumes_Å3": {"La": 22.4, "Ru": 23.3, "Cu": 24.9, "N": 11.1}}, "structure": {"cell": {"a": 5.221, "c": 3.817}, "sites": [["La", "2e", 0, 0.5, 0.5], ["Ru", "1a", 0, 0, 0], ["Cu", "1c", 0.5, 0.5, 0], ["N", "1b", 0, 0, 0.5]], "relaxed_in": "r²SCAN", "starting_structure": "a calculated one from the Alexandria database"}, "ground_state": {"method": "r²SCAN", "program": "our DFT code", "energy_above_hull_meV_per_atom": 110, "magnetic_order": "none"}, "run_times": {"this_property": ["Our DFT code, r²SCAN single point with Bader charges (5 atoms, 882 k-points): 12 s on 4 vCPUs (AMD EPYC)."]}}